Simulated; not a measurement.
{"formula": "Ag2Cr2PS6", "space_group": "C2/m", "property": "orbital make-up of the electronic states", "method": {"name": "r²SCAN, with Löwdin's projections of the states", "program": "our DFT code", "known_error": "In our tests on 61 crystals, our DFT code and VASP agreed within 0.05 eV on a centre and 1 point on a share nine times in ten, but another choice of orbitals often changes a share by 10 to 60% of itself, and typically moves a centre by 0.1 eV, or by 0.3 for an early metal's d and 0.7 for a metal's p."}, "notes": ["Our DFT code projects the states on free atoms' orbitals, made orthogonal by Löwdin's method, and our own script averages over energy, so counts and shares are approximate.", "A shell's centre is the mean energy of the middle 80% of its filled states, over all its element's atoms, and its marks are the means around their 10% and 90% points. Its count includes its share of the bonds, so a formally empty shell has one too.", "Energies are from the valence-band top, and states are counted down to −12 eV, or −17 for Cr 3d, P 3p and S 3p. A shell may have gaps between its marks, so its centre is a mean and needn't be a level. Weight in a distant band can pull a mark far out, and the centre too.", "The shares of the highest filled and the lowest empty state are means over any states that are degenerate with them. Those within 0.3 eV can differ, since a flatter band nearby can outweigh that state.", "The rest of the states lies in shells that aren't named, such as most elements' outer s, or in no orbital, as between the atoms. Most metals' empty p shells aren't projected on, so their neighbours' counts and shares take in part of that weight.", "The remaining notes are on the crystal's structure and ground state.", "r²SCAN can choose the wrong magnetic order, or give one to a crystal that really has none."], "caution": "The crystal's structure or ground state is in some doubt; see the notes after the results.", "structure": {"cell": {"a": 6.021, "b": 10.37, "c": 6.864, "beta": 90.17}, "sites": [["Ag", "4g", 0, 0.1437, 0], ["Cr", "4h", 0, 0.337, 0.5], ["P", "2c", 0, 0, 0.5], ["S", "4i", 0.3233, 0, 0.6872], ["S", "8j", 0.1633, 0.1642, 0.3169]], "relaxed_in": "r²SCAN", "starting_structure": "a calculated one from the Alexandria database"}, "values": {"filled_shells": {"Ag 4d": {"electrons_per_atom": 9.8, "centre_eV": -4.18, "lower_mark_eV": -5.4, "upper_mark_eV": -2.8}, "Cr 3d": {"electrons_per_atom": 4.8, "centre_eV": -2.72, "lower_mark_eV": -6.2, "upper_mark_eV": -1.2}, "P 3p": {"electrons_per_atom": 2.7, "centre_eV": null, "lower_mark_eV": null, "upper_mark_eV": -3.0}, "S 3p": {"electrons_per_atom": 4.6, "centre_eV": -3.83, "lower_mark_eV": -6.6, "upper_mark_eV": -1.5}}, "shares_within_0.3_eV_of_the_valence_band_top_percent": {"S 3p": 49, "Cr 3d": 22, "Ag 4d": 2, "the rest": 27}, "shares_within_0.3_eV_of_the_conduction_band_bottom_percent": {"S 3p": 43, "Cr 3d": 25, "Ag 4d": 2, "P 3p": 1, "the rest": 30}, "shares_of_the_highest_filled_state_percent": {"S 3p": 51, "Cr 3d": 20, "Ag 4d": 2, "the rest": 27}, "shares_of_the_lowest_empty_state_percent": {"S 3p": 43, "Cr 3d": 23, "Ag 4d": 1, "P 3p": 1, "the rest": 32}}, "ground_state": {"method": "r²SCAN", "program": "our DFT code", "energy_above_hull_meV_per_atom": 80, "magnetic_order": "antiferromagnetic"}, "notes_on_the_results": {"notes": ["Part of P 3p lies far down, among the s bands, which pull its lower mark down to −14.1 eV, and can pull its centre too, which comes out at −7.34 eV, so neither is given as a value.", "The remaining notes are on the crystal's structure and ground state.", "Without a U, the gap in r²SCAN of a compound with moments on an open d shell can be several times too narrow."]}, "run_times": {"this_property": ["Our DFT code, r²SCAN single point with density of states (22 atoms, 108 k-points, 484-point k-mesh for the density of states, spin-polarised): 66 s on 16 vCPUs (AMD EPYC)."]}}